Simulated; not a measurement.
{"formula": "KIn2NpI6", "space_group": "R3", "property": "magnetic ground state among collinear orders", "method": {"name": "r²SCAN+U (U = 1 eV on Np)", "program": "dft", "known_error": "Our tests don't give its error for the magnetic order of a compound of Np or Pu, and it can choose the wrong order, or give one to a crystal that really has none."}, "notes": ["The moments are spins alone, and a site's is that within a sphere whose radius is about 0.4 of its atom's shortest bond.", "The values with spin–orbit coupling rest on a further run, with no atom moved and the spins started along c. All the others leave it out. A small change in an actinide's spin doesn't show that the coupling matters little.", "The moments on neptunium are the spins alone, without the orbital moment, which opposes the spin and is usually as large or larger. The real moments on neptunium, and their order, may be quite different, or they may vanish."], "caution": "Some of these results are doubtful; see the notes after them.", "structure": {"cell": {"a": 8.652, "c": 22.328}, "sites": [["K", "3a", 0, 0, 0], ["In", "3a", 0, 0, 0.1978], ["In", "3a", 0, 0, 0.7085], ["Np", "3a", 0, 0, 0.5106], ["I", "9b", 0.0522, 0.6694, 0.2672], ["I", "9b", 0.0565, 0.3435, 0.1012]], "relaxed_in": "r²SCAN+U (U = 1 eV on Np)", "starting_structure": "a calculated one from the Alexandria database"}, "values": {"magnetic_order": "ferromagnetic", "kind_of_order_is_decided_in_this_method": false, "net_moment_μB_per_formula_unit": 4.0, "magnetisation_T": 0.097, "site_moments_μB": {"Np": 3.87}, "with_spin_orbit": {"sizes_of_spin_moments_μB": {"Np": 3.74}, "net_spin_moment_μB_per_formula_unit": 3.89}, "without_it_on_the_same_k_points": {"sizes_of_spin_moments_μB": {"Np": 3.87}, "net_spin_moment_μB_per_formula_unit": 4.0}, "list_of_orders": [{"order": "parallel spins", "energy_meV_per_magnetic_atom": 0}, {"order": "spins opposed in 2/3 of the Np–Np pairs at 8.65 Å and 2/3 at 8.96 Å", "energy_meV_per_magnetic_atom": 0.0}, {"order": "spins opposed in 2/3 of the Np–Np pairs at 8.65 Å and 1/3 at 8.96 Å", "energy_meV_per_magnetic_atom": 0.0}, {"order": "spins opposed in none of the Np–Np pairs at 8.65 Å and all at 8.96 Å", "energy_meV_per_magnetic_atom": 0.1}]}, "ground_state": {"method": "r²SCAN+U", "program": "dft", "energy_above_hull_meV_per_atom": 34}, "notes_on_the_results": {"notes": ["By their coarse meshes of k-points, the list's energies can be several meV off.", "The magnetic order is undecided, since the lowest states are too close to rank with confidence. One of them has opposed spins and no net moment, and the values are for another. The spins lie 8.7 Å or more apart and hardly couple, so they would be paramagnetic at all but the lowest temperatures.", "This is the lowest state found from four collinear starts. The list's distances and energies, per Np, are from rougher runs with fewer k-points, on the structure relaxed from parallel spins. With the full k-points, and relaxed only where that promised a gain, the best other state lies within 0.1 meV per Np of it. The gap depends on the order: in r²SCAN+U and on the same k-points, another state, with opposed spins and no net moment, has a gap that is 0.05 eV wider.", "The electrons with a U may settle in several states, and this is the lowest that a search found in this cell."]}}